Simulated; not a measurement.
{"formula": "BaAs2O6", "space_group": "C2/c", "property": "shifts of the vibrations at Γ with pressure", "method": {"name": "harmonic modes at Γ, from force constants by perturbation theory in r²SCAN, in cells with 2% less and more volume, with the shape and atoms relaxed", "program": "The DFT code, with our own scripts for the modes and their slopes", "known_error": "In our tests on 14 insulators without moments, half of 62 measured slopes, all under 10 cm⁻¹ per GPa, were met within 0.4, and nine in ten within 1.1."}, "notes": ["A Grüneisen parameter is −d ln ν/d ln V, and a slope is that times the frequency over the bulk modulus, both at zero pressure and 0 K.", "In our tests, two codes' Grüneisen parameters differed by up to 0.15 for lines above 170 cm⁻¹, and mostly by up to 0.4 for those from 90 to 150, and none under 90 was compared. For a line near 90 cm⁻¹ that pressure softens fast, they were −5.9 and −4.4.", "Polar modes are taken at their transverse frequencies.", "The cell's angles change too, so the axes' changes needn't add up to the volume's.", "The remaining notes are on the crystal's structure and ground state.", "A real form can lie above another if it is made at high pressure or temperature. DFT can also misrank two forms, as r²SCAN puts rutile above anatase, and hcp Co above bcc.", "The gap in r²SCAN is typically 20 to 30% too narrow, by our tests."], "values": {"highest_mode_slope_cm-1_per_GPa": 5.2, "highest_mode_gruneisen_parameter": 0.37, "least_gruneisen_parameter_of_modes_from_50_cm-1": -0.6, "modes": [{"frequency_cm-1": 66, "symmetry": "Bu", "allowed_in": "infrared", "gruneisen_parameter": 0.2, "slope_cm-1_per_GPa": 0.2, "kinetic_energy_and_motion": "O 53%, As 31%, Ba 16%"}, {"frequency_cm-1": 67, "symmetry": "Bg", "allowed_in": "Raman", "gruneisen_parameter": -0.6, "slope_cm-1_per_GPa": -0.6, "kinetic_energy_and_motion": "Ba 45%, As 37%, O 18%"}, {"frequency_cm-1": 78, "symmetry": "Bg", "allowed_in": "Raman", "gruneisen_parameter": 2.5, "slope_cm-1_per_GPa": 3.0, "kinetic_energy_and_motion": "Ba 96%"}, {"frequency_cm-1": 93, "symmetry": "Bu", "allowed_in": "infrared", "gruneisen_parameter": 1.5, "slope_cm-1_per_GPa": 2.1, "kinetic_energy_and_motion": "As 39%, O 38%, Ba 24%"}, {"frequency_cm-1": 104, "symmetry": "Ag", "allowed_in": "Raman", "gruneisen_parameter": 1.6, "slope_cm-1_per_GPa": 2.5, "kinetic_energy_and_motion": "Ba 88%"}, {"frequency_cm-1": 110, "symmetry": "Bu", "allowed_in": "infrared", "gruneisen_parameter": 1.2, "slope_cm-1_per_GPa": 2.1, "kinetic_energy_and_motion": "Ba 48%, O 39%"}, {"frequency_cm-1": 116, "symmetry": "Bg", "allowed_in": "Raman", "gruneisen_parameter": 2.0, "slope_cm-1_per_GPa": 3.5, "kinetic_energy_and_motion": "Ba 54%, As 28%, O 18%"}, {"frequency_cm-1": 117, "symmetry": "Au", "allowed_in": "infrared", "gruneisen_parameter": 2.2, "slope_cm-1_per_GPa": 4.0, "kinetic_energy_and_motion": "Ba 63%, As 24%"}, {"frequency_cm-1": 132, "symmetry": "Bu", "allowed_in": "infrared", "gruneisen_parameter": 2.0, "slope_cm-1_per_GPa": 3.9, "kinetic_energy_and_motion": "As 44%, Ba 35%, O 21%"}, {"frequency_cm-1": 158, "symmetry": "Bg", "allowed_in": "Raman", "gruneisen_parameter": 0.4, "slope_cm-1_per_GPa": 1.0, "kinetic_energy_and_motion": "As 57%, O 42%"}, {"frequency_cm-1": 179, "symmetry": "Ag", "allowed_in": "Raman", "gruneisen_parameter": 0.82, "slope_cm-1_per_GPa": 2.2, "kinetic_energy_and_motion": "As 50%, O 40%"}, {"frequency_cm-1": 190, "symmetry": "Bu", "allowed_in": "infrared", "gruneisen_parameter": -0.28, "slope_cm-1_per_GPa": -0.8, "kinetic_energy_and_motion": "As 49%, O 47%"}, {"frequency_cm-1": 204, "symmetry": "Bg", "allowed_in": "Raman", "gruneisen_parameter": 1.64, "slope_cm-1_per_GPa": 5.1, "kinetic_energy_and_motion": "As 66%, O 33%"}, {"frequency_cm-1": 216, "symmetry": "Au", "allowed_in": "infrared", "gruneisen_parameter": 0.5, "slope_cm-1_per_GPa": 1.6, "kinetic_energy_and_motion": "O 97%"}, {"frequency_cm-1": 217, "symmetry": "Bg", "allowed_in": "Raman", "gruneisen_parameter": 1.12, "slope_cm-1_per_GPa": 3.7, "kinetic_energy_and_motion": "O 62%, As 37%"}, {"frequency_cm-1": 218, "symmetry": "Ag", "allowed_in": "Raman", "gruneisen_parameter": 0.57, "slope_cm-1_per_GPa": 1.9, "kinetic_energy_and_motion": "O 93%"}, {"frequency_cm-1": 236, "symmetry": "Bu", "allowed_in": "infrared", "gruneisen_parameter": 0.88, "slope_cm-1_per_GPa": 3.1, "kinetic_energy_and_motion": "O 78%, As 20%"}, {"frequency_cm-1": 270, "symmetry": "Bg", "allowed_in": "Raman", "gruneisen_parameter": 0.28, "slope_cm-1_per_GPa": 1.2, "kinetic_energy_and_motion": "O 92%"}, {"frequency_cm-1": 271, "symmetry": "Au", "allowed_in": "infrared", "gruneisen_parameter": 0.4, "slope_cm-1_per_GPa": 1.7, "kinetic_energy_and_motion": "O 80%, As 20%"}, {"frequency_cm-1": 302, "symmetry": "Ag", "allowed_in": "Raman", "gruneisen_parameter": 0.44, "slope_cm-1_per_GPa": 2.0, "kinetic_energy_and_motion": "O 100%"}, {"frequency_cm-1": 308, "symmetry": "Au", "allowed_in": "infrared", "gruneisen_parameter": 0.28, "slope_cm-1_per_GPa": 1.3, "kinetic_energy_and_motion": "O 53%, As 46%"}, {"frequency_cm-1": 330, "symmetry": "Bg", "allowed_in": "Raman", "gruneisen_parameter": 1.38, "slope_cm-1_per_GPa": 6.9, "kinetic_energy_and_motion": "O 92%"}, {"frequency_cm-1": 331, "symmetry": "Bu", "allowed_in": "infrared", "gruneisen_parameter": 0.37, "slope_cm-1_per_GPa": 1.8, "kinetic_energy_and_motion": "O 81%, As 19%"}, {"frequency_cm-1": 334, "symmetry": "Ag", "allowed_in": "Raman", "gruneisen_parameter": 0.38, "slope_cm-1_per_GPa": 1.9, "kinetic_energy_and_motion": "O 62%, As 37%"}, {"frequency_cm-1": 350, "symmetry": "Ag", "allowed_in": "Raman", "gruneisen_parameter": 0.32, "slope_cm-1_per_GPa": 1.7, "kinetic_energy_and_motion": "O 95%"}, {"frequency_cm-1": 384, "symmetry": "Bg", "allowed_in": "Raman", "gruneisen_parameter": 0.51, "slope_cm-1_per_GPa": 3.0, "kinetic_energy_and_motion": "O 74%, As 26%"}, {"frequency_cm-1": 391, "symmetry": "Au", "allowed_in": "infrared", "gruneisen_parameter": 0.51, "slope_cm-1_per_GPa": 3.0, "kinetic_energy_and_motion": "O 87%"}, {"frequency_cm-1": 394, "symmetry": "Bu", "allowed_in": "infrared", "gruneisen_parameter": 0.29, "slope_cm-1_per_GPa": 1.7, "kinetic_energy_and_motion": "O 78%, As 22%"}, {"frequency_cm-1": 406, "symmetry": "Ag", "allowed_in": "Raman", "gruneisen_parameter": 0.39, "slope_cm-1_per_GPa": 2.4, "kinetic_energy_and_motion": "As 64%, O 36%"}, {"frequency_cm-1": 430, "symmetry": "Au", "allowed_in": "infrared", "gruneisen_parameter": 0.45, "slope_cm-1_per_GPa": 3.0, "kinetic_energy_and_motion": "O 85%"}, {"frequency_cm-1": 437, "symmetry": "Bg", "allowed_in": "Raman", "gruneisen_parameter": 0.29, "slope_cm-1_per_GPa": 1.9, "kinetic_energy_and_motion": "As 77%, O 23%"}, {"frequency_cm-1": 498, "symmetry": "Bu", "allowed_in": "infrared", "gruneisen_parameter": 0.93, "slope_cm-1_per_GPa": 7.1, "kinetic_energy_and_motion": "O 93%; stretches As–O"}, {"frequency_cm-1": 498, "symmetry": "Bg", "allowed_in": "Raman", "gruneisen_parameter": 0.78, "slope_cm-1_per_GPa": 5.9, "kinetic_energy_and_motion": "O 94%; stretches As–O"}, {"frequency_cm-1": 505, "symmetry": "Ag", "allowed_in": "Raman", "gruneisen_parameter": 0.54, "slope_cm-1_per_GPa": 4.1, "kinetic_energy_and_motion": "O 99%; stretches As–O"}, {"frequency_cm-1": 534, "symmetry": "Bu", "allowed_in": "infrared", "gruneisen_parameter": 0.54, "slope_cm-1_per_GPa": 4.4, "kinetic_energy_and_motion": "O 84%, As 16%; stretches As–O"}, {"frequency_cm-1": 547, "symmetry": "Au", "allowed_in": "infrared", "gruneisen_parameter": 0.81, "slope_cm-1_per_GPa": 6.7, "kinetic_energy_and_motion": "O 92%; stretches As–O"}, {"frequency_cm-1": 593, "symmetry": "Au", "allowed_in": "infrared", "gruneisen_parameter": 0.56, "slope_cm-1_per_GPa": 5.0, "kinetic_energy_and_motion": "O 88%; stretches As–O"}, {"frequency_cm-1": 599, "symmetry": "Bg", "allowed_in": "Raman", "gruneisen_parameter": 0.6, "slope_cm-1_per_GPa": 5.5, "kinetic_energy_and_motion": "O 91%; stretches As–O"}, {"frequency_cm-1": 621, "symmetry": "Bu", "allowed_in": "infrared", "gruneisen_parameter": 0.41, "slope_cm-1_per_GPa": 3.9, "kinetic_energy_and_motion": "O 84%, As 16%; stretches As–O"}, {"frequency_cm-1": 639, "symmetry": "Ag", "allowed_in": "Raman", "gruneisen_parameter": 0.76, "slope_cm-1_per_GPa": 7.4, "kinetic_energy_and_motion": "O 91%; stretches As–O"}, {"frequency_cm-1": 674, "symmetry": "Bg", "allowed_in": "Raman", "gruneisen_parameter": 0.16, "slope_cm-1_per_GPa": 1.6, "kinetic_energy_and_motion": "O 85%, As 15%; stretches As–O"}, {"frequency_cm-1": 688, "symmetry": "Au", "allowed_in": "infrared", "gruneisen_parameter": 0.54, "slope_cm-1_per_GPa": 5.7, "kinetic_energy_and_motion": "O 95%; stretches As–O"}, {"frequency_cm-1": 698, "symmetry": "Bu", "allowed_in": "infrared", "gruneisen_parameter": 0.1, "slope_cm-1_per_GPa": 1.0, "kinetic_energy_and_motion": "O 77%, As 23%; stretches As–O"}, {"frequency_cm-1": 724, "symmetry": "Ag", "allowed_in": "Raman", "gruneisen_parameter": 0.4, "slope_cm-1_per_GPa": 4.3, "kinetic_energy_and_motion": "O 99%; stretches As–O"}, {"frequency_cm-1": 740, "symmetry": "Bg", "allowed_in": "Raman", "gruneisen_parameter": 0.39, "slope_cm-1_per_GPa": 4.4, "kinetic_energy_and_motion": "O 98%; stretches As–O"}, {"frequency_cm-1": 759, "symmetry": "Au", "allowed_in": "infrared", "gruneisen_parameter": 0.26, "slope_cm-1_per_GPa": 3.0, "kinetic_energy_and_motion": "O 94%; stretches As–O"}, {"frequency_cm-1": 769, "symmetry": "Ag", "allowed_in": "Raman", "gruneisen_parameter": 0.25, "slope_cm-1_per_GPa": 2.9, "kinetic_energy_and_motion": "O 94%; stretches As–O"}, {"frequency_cm-1": 882, "symmetry": "Ag", "allowed_in": "Raman", "gruneisen_parameter": 0.19, "slope_cm-1_per_GPa": 2.5, "kinetic_energy_and_motion": "O 89%; stretches As–O"}, {"frequency_cm-1": 886, "symmetry": "Au", "allowed_in": "infrared", "gruneisen_parameter": 0.25, "slope_cm-1_per_GPa": 3.4, "kinetic_energy_and_motion": "O 89%; stretches As–O"}, {"frequency_cm-1": 915, "symmetry": "Bu", "allowed_in": "infrared", "gruneisen_parameter": 0.33, "slope_cm-1_per_GPa": 4.6, "kinetic_energy_and_motion": "O 76%, As 24%; stretches As–O"}, {"frequency_cm-1": 924, "symmetry": "Bg", "allowed_in": "Raman", "gruneisen_parameter": 0.37, "slope_cm-1_per_GPa": 5.2, "kinetic_energy_and_motion": "O 77%, As 23%; stretches As–O"}], "bulk_modulus_GPa": 66, "percent_change_of_axes_for_1_percent_of_volume": {"a": 0.34, "b": 0.26, "c": 0.18}}, "structure": {"cell": {"a": 7.358, "b": 17.848, "c": 4.991, "beta": 128.47}, "sites": [["Ba", "4e", 0, 0.1442, 0.25], ["As", "4e", 0, 0.5344, 0.25], ["As", "4e", 0, 0.6878, 0.25], ["O", "8f", 0.1443, 0.2678, 0.6459], ["O", "8f", 0.1776, 0.4695, 0.6059], ["O", "8f", 0.1834, 0.3844, 0.0374]], "relaxed_in": "r²SCAN", "starting_structure": "a calculated one from the Materials Project"}, "ground_state": {"method": "r²SCAN", "program": "dft", "energy_above_hull_meV_per_atom": 10, "magnetic_order": "none"}, "notes_on_the_results": {"notes": ["A separate calculation of its harmonic spectrum, by frozen waves, found no imaginary mode at its own wavevectors.", "The remaining notes are on the crystal's structure and ground state.", "The crystal lies 10 meV per atom above another structure of this formula, one built by analogy with a form of SrAs₂O₆, in space group P6_3/mcm."]}, "run_times": {"this_property": ["r²SCAN relaxation in a fixed cell, 7 runs (18 atoms, 180 k-points): from 15 s (3 steps) to 31 s (6 steps) on 16 vCPUs (AMD EPYC), summing to 2.8 min.", "r²SCAN DFPT Γ-point phonons with their ground state, 3 runs (18 atoms, 36 k-points): 15 to 26 s each on 16 vCPUs (AMD EPYC), summing to 66 s.", "Together these used 62 vCPU-minutes."]}}